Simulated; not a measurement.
{"formula": "Tl2Pb2Ge2O7", "space_group": "P-3m1", "property": "spin–orbit splittings at the band edges", "method": {"name": "r²SCAN with spin–orbit coupling", "program": "dft", "known_error": "In our tests on 11 semiconductors with no atom heavier than tellurium, r²SCAN's split-off energies were typically 5% under the measured ones (in Carrier and Wei, arXiv:cond-mat/0403409), while its gaps are usually too narrow, and its spin splittings have had only one test against measurement (Sakano et al., arXiv:1205.3005)."}, "notes": ["The bands, and so the gap, were made self-consistent with spin–orbit coupling, with no atom moved.", "The crystal has an inversion, which with time reversal keeps every level twofold, so no band's spins are split.", "The remaining notes are on the crystal's structure and ground state.", "The gap in r²SCAN is typically 20 to 30% too narrow, by our tests."], "values": {"r²SCAN_gap_without_the_coupling_eV": 2.93, "r²SCAN_gap_with_the_coupling_eV": 2.86, "valence_top_at": "M", "conduction_bottom_at": "K", "valence_spin_splitting_meV": 0, "valence_spin_splitting_coefficient_α_eV_Å": 0, "conduction_spin_splitting_meV": 0, "conduction_spin_splitting_coefficient_α_eV_Å": 0}, "structure": {"cell": {"a": 5.865, "c": 7.96}, "sites": [["Tl", "2d", "1/3", "2/3", 0.4165], ["Pb", "2d", "1/3", "2/3", 0.8827], ["Ge", "2c", 0, 0, 0.2235], ["O", "1a", 0, 0, 0], ["O", "6i", 0.1638, 0.8362, 0.71]], "relaxed_in": "r²SCAN", "starting_structure": "a calculated one, made by putting other elements into a structure from the Materials Project or the Crystallography Open Database and relaxing it with the learned potential PET-OMat"}, "ground_state": {"method": "r²SCAN", "program": "dft", "energy_above_hull_meV_per_atom": 17, "magnetic_order": "none"}, "notes_on_the_results": {"notes": ["Without the coupling, neither edge is a threefold level that lies clear of the other bands, so no split-off energy is given.", "The remaining notes are on the crystal's structure and ground state.", "The crystal's relaxation began in space group P-3 with 13 atoms in the primitive cell, and ended within 0.03 Å of the higher symmetry of space group P-3m1."]}, "run_times": {"this_property": ["r²SCAN+SOC single point with band energies (13 atoms, 48 k-points, with a search for the band edges over many further k-points): 15 s on 16 vCPUs (Intel Xeon)."]}}